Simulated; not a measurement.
{"formula": "K2TeCl4", "space_group": "I4/mmm", "property": "refractive index and optical absorption", "method": {"name": "r²SCAN+rVV10 by independent particles, moved to HSE06's gap, without excitons, local fields, phonons or spin–orbit coupling", "program": "dft", "known_error": "In our tests on 54 crystals with direct gaps over 1.2 eV, it missed the refractive index measured below the gap by 3% on average, while Abbe numbers were about a quarter too high, and absorption near the edge was often only half the measured."}, "notes": ["Local fields, which are strong in a molecule or a molecular ion, would lower the index most along its bonds, and can halve the birefringence. If p, d or f levels of Te form a band edge, spin–orbit coupling mixes them, which can brighten a weak or forbidden transition, though not one that parity forbids, and can shrink the spread between polarisations.", "The onsets share the error of HSE06's gap. In our tests on 150 semiconductors to which it gave 1 to 4 eV, HSE06 missed the measured gap by 0.3 eV on average, and was up to about 1 eV too narrow in ionic ones.", "Coordinates of k are in the reciprocal axes of the conventional cell.", "The remaining notes are on the crystal's structure and ground state.", "The gap of a halide in r²SCAN+rVV10 is typically 25 to 35% too narrow, by our tests."], "structure": {"cell": {"a": 7.247, "c": 7.954}, "sites": [["K", "4d", 0, 0.5, 0.25], ["Te", "2a", 0, 0, 0], ["Cl", "8h", 0.2542, 0.2542, 0]], "relaxed_in": "r²SCAN+rVV10", "starting_structure": "a calculated one from the Alexandria database"}, "values": {"refractive_index_at_long_wavelengths": 1.88, "electronic_permittivity": 3.53, "refractive_index_at_589_nm": 1.95, "refractive_index_at_589_nm_by_polarisation": {"across c": 2.08, "along c": 1.65}, "birefringence_at_long_wavelengths": 0.367, "birefringence_at_589_nm": 0.426, "abbe_number": 17, "onset_of_direct_absorption_at_1_per_μm_eV": 3.21, "onset_above_band_gap_eV": 0.28, "onset_of_direct_absorption_at_10_per_μm_eV": 4.66, "direct_absorption_at_589_nm_per_μm": 0, "efficiency_of_an_ideal_solar_cell_0.5_μm_thick_by_direct_absorption_percent": 2.2}, "ground_state": {"method": "r²SCAN+rVV10", "program": "dft", "energy_above_hull_meV_per_atom": 50, "magnetic_order": "none"}, "notes_on_the_results": {"notes": ["Every transition is moved up by 0.74 eV, which makes the least direct gap 3.09 eV, as in HSE06. The band gap in HSE06 is 2.94 eV, and without phonons nothing is absorbed between the two.", "The transition across r²SCAN+rVV10's least direct gap, at a point near k = (0.67, 0, 0), is weak: its Kane energy 2|p|²/m is 0.06 eV, as a mean over polarisations (0.00 across c and 0.18 along c). The first transition at that point whose mean Kane energy is 1 eV or more lies 1.68 eV higher.", "Some polarisation reaches 1 per μm at 3.10 eV, and at 3.37 eV all of them do, a spread of 0.27 eV. By axis, it is first reached at 3.37 eV across c and 3.10 eV along c.", "Up to 10 eV, the mean ε₂, smoothed by 0.1 eV, has 5 peaks, of which the lowest in energy and the most prominent are 0.17 at 3.5 eV, 6.3 at 4.9 eV, 4.6 at 6.2 eV and 4.0 at 6.9 eV.", "Sunlight (AM1.5G) offers 2.2 mA/cm² above the band gap of 2.94 eV, of which a film 500 nm thick on a mirror, with no reflection at its front, absorbs 0.9 by direct transitions. With only the radiative loss of a perfect absorber with that gap, a film's efficiency would be 2.2%."]}, "run_times": {"this_property": ["HSE06 single point with band energies (7 atoms, 75 k-points, bands at 6 k-points): 7 s on 16 vCPUs (Intel Xeon 6975P-C).", "r²SCAN+rVV10 single point with independent-particle optics (7 atoms, 5×5×5 k-mesh, 69 bands, k·p interpolation between the k-points): 29 s on 4 vCPUs (Intel Xeon).", "r²SCAN+rVV10 single point with independent-particle optics (7 atoms, 5×5×5 k-mesh, 1 k-point for the optics, 14 empty bands): 15 s on 4 vCPUs (Intel Xeon).", "Together these used 4.8 vCPU-minutes."]}}